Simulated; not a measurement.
{"formula": "ZnGa2O4", "space_group": "Fd-3m", "property": "Seebeck coefficient against doping and temperature", "of": {"carriers": "holes"}, "method": {"name": "Boltzmann equation at a constant relaxation time, on HSE06's bands with spin–orbit coupling, as our own script fitted them to its levels and r²SCAN's", "program": "The DFT code and BoltzTraP2 26.3.1", "known_error": "In our only tests with gaps over 1 eV in r²SCAN, on three oxides and TiCoSb, whose gaps reach 2.2 eV, it fell short of all 14 measured coefficients, typically by a third."}, "notes": ["BoltzTraP2 interpolated the bands from 101 k-points that symmetry leaves distinct, and misses further points near the edges by about 4 meV.", "Each mass is that of one parabolic band with as many holes and the same conductivity or Seebeck coefficient.", "While one sign of carrier conducts, the coefficient depends on how the relaxation time changes with energy, and not on its length. The second set of values has scattering in proportion to the density of states, which in doped crystals missed measurements by more, nearly always falling short, and sometimes had the wrong sign.", "Doping only moves the Fermi level in the static crystal's bands, which is crude at 10²¹ per cm³. Phonon drag and polarons are left out, and whether the crystal can be so doped or so heated isn't calculated.", "The remaining notes are on the crystal's structure and ground state.", "The gap in r²SCAN is typically 20 to 30% too narrow, by our tests."], "caution": "Some of these results are doubtful; see the notes after them.", "structure": {"origin_choice": 2, "cell": {"a": 8.328}, "sites": [["Zn", "8a", 0.125, 0.125, 0.125], ["Ga", "16d", 0.5, 0.5, 0.5], ["O", "32e", 0.2616, 0.2616, 0.2616]], "relaxed_in": "r²SCAN", "starting_structure": "a calculated one from the Materials Project"}, "values": {"net_doping_per_cm3": [1e+18, 1e+19, 1e+20, 1e+21], "seebeck_coefficient_microvolt_per_K": {"300 K": [788, 590, 392, 196], "600 K": [851, 653, 455, 257], "900 K": [894, 696, 498, 301]}, "seebeck_coefficient_with_scattering_by_density_of_states_microvolt_per_K": {"300 K": [746, 548, 351, 163], "600 K": [829, 630, 432, 237], "900 K": [875, 677, 479, 282]}, "conductivity_over_relaxation_time_1e18_per_ohm_m_s": {"300 K": [0.015, 0.15, 1.5, 14], "600 K": [0.011, 0.11, 1.1, 11], "900 K": [0.009, 0.09, 0.89, 8.7]}, "fermi_level_below_the_valence_band_top_eV": {"300 K": [-0.18, -0.12, -0.06, 0.01], "600 K": [-0.41, -0.29, -0.17, -0.05], "900 K": [-0.66, -0.48, -0.31, -0.12]}, "conductivity_mass_in_electron_masses": {"300 K": [1.9, 1.9, 1.9, 2.0], "600 K": [2.6, 2.6, 2.6, 2.7], "900 K": [3.1, 3.1, 3.2, 3.2]}, "seebeck_mass_in_electron_masses": {"300 K": [9.8, 9.8, 9.7, 9.3], "600 K": [8.0, 8.0, 8.0, 7.8], "900 K": [7.4, 7.5, 7.5, 7.4]}, "highest_power_factor_over_relaxation_time_1e10_W_per_m_K2_s": {"300 K": 55, "600 K": 70, "900 K": 79}, "doping_at_that_power_factor_per_cm3": {"300 K": 1e+21, "600 K": 1e+21, "900 K": 1e+21}, "seebeck_coefficient_at_that_power_factor_microvolt_per_K": {"300 K": 196, "600 K": 257, "900 K": 301}, "gap_of_these_bands_eV": 4.4}, "ground_state": {"method": "r²SCAN", "program": "dft", "energy_above_hull_meV_per_atom": 0, "magnetic_order": "none"}, "notes_on_the_results": {"notes": ["The bands are r²SCAN's, corrected by a fit to HSE06's own levels at 46 k-points. Near the edges the fit misses a point that is left out of it by about 8 meV, on average.", "The bands have a gap of 4.40 eV, against a gap of 3.24 eV in r²SCAN with spin–orbit coupling.", "Within 0.3 eV of their top, the valence bands have maxima at a point near k = (0.56, 0.56, 0.04) (12 valleys), at L (4 valleys, 0.08 eV lower), at Γ (one valley, 0.21 eV lower), at a point near k = (0.38, 0.14, 0.14) (24 valleys, 0.23 eV lower) and further off at other points. Here k is in the reciprocal axes of the conventional cell. Valleys with a barrier of under 15 meV between them count as one.", "The highest power factor is sought among the dopings of 10¹⁷ to 10²¹ per cm³ that give the coefficient the carriers' own sign, and leave the Fermi level within 0.5 eV of the gap. At 300, 600 and 900 K it is still rising at one of those limits.", "The remaining notes are on the crystal's structure and ground state.", "Learned potentials relaxed some other structures of this formula and put them higher, and DFT didn't calculate them, so one may still be lower."]}, "run_times": {"this_property": ["r²SCAN+SOC single point with band energies, 2 runs (14 atoms, 4×4×4 k-mesh): 10 s (bands at 20 k-points) and 32 s (bands at 107 k-points) on 16 vCPUs (AMD EPYC).", "r²SCAN+SOC single point with band energies, 2 runs (14 atoms, 4×4×4 k-mesh): 16 s (bands at 4 k-points) and 24 s (bands at 10 k-points) on 4 vCPUs (AMD EPYC).", "Gaussian-process model of a hybrid's correction to the bands, 4 runs: 1 to 2 s each on 4 vCPUs (Intel Xeon), summing to 5 s.", "HSE06+SOC single point with band energies, 3 runs (14 atoms, 3×3×3 k-mesh, light settings): from 3.1 min (bands at 12 k-points) to 13 min (bands at 18 k-points) on 16 vCPUs, summing to 21 min.", "BoltzTraP2, band interpolation and Boltzmann transport (14 atoms, 12 bands, 101 irreducible k-points): 7 s on 4 vCPUs (Intel Xeon).", "BoltzTraP2, band interpolation and search for valleys (14 atoms, 12 bands, 101 irreducible k-points): 3 s on 4 vCPUs (Intel Xeon).", "Together these used 5.8 vCPU-hours."]}}